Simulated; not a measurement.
{"formula": "MnCrF5", "space_group": "C2/c", "property": "quasiparticle band gap", "method": {"name": "G₀W₀ from r²SCAN, without phonons or spin–orbit coupling, but for the values that name the coupling", "program": "VASP 6.6.1", "known_error": "In our tests on 16 magnetic insulators of 3d metals, G₀W₀ from r²SCAN missed the measured gap, mostly an optical one, by 0.35 eV on average and by 1.1 at worst, and was usually too narrow."}, "notes": ["The least direct gap is taken within one spin.", "Excitations within a partly filled d shell can absorb light far below this gap.", "VASP gives the quasiparticle levels, in the ground state's magnetic order, and our own scripts extrapolate them in k-points and basis and interpolate them between k-points.", "Coordinates of k are in the reciprocal axes of the conventional cell.", "The remaining notes are on the crystal's structure and ground state.", "r²SCAN+U can choose the wrong magnetic order, or give one to a crystal that really has none."], "caution": "Some of these results are doubtful; see the notes after them.", "structure": {"cell": {"a": 8.627, "b": 6.291, "c": 7.382, "beta": 115.37}, "sites": [["Mn", "4e", 0, 0.4632, 0.25], ["Cr", "4a", 0, 0, 0], ["F", "4e", 0, 0.0905, 0.25], ["F", "8f", 0.0193, 0.2989, 0.9673], ["F", "8f", 0.2406, 0.0339, 0.628]], "relaxed_in": "r²SCAN+U (U = 1.7 eV on Mn and 1 eV on Cr)", "starting_structure": "a measured one from the Crystallography Open Database"}, "values": {"band_gap_eV": 4.48, "gap_type": "indirect, but nearly direct", "valence_top_at": "near k = (0, 0.49, 0)", "conduction_bottom_at": "zone-boundary point k = (1, 0, 0)", "least_direct_gap_eV": 4.53, "least_direct_gap_at": "near k = (0, 0.5, 0)", "numerical_error_eV": 0.22, "band_gap_with_spin_orbit_eV": 4.49, "band_gap_in_r²SCAN_eV": 1.74, "distance_between_the_two_spins'_valence_tops_eV": 3.78, "distance_between_the_two_spins'_conduction_bottoms_eV": 1.58, "quasiparticle_weight_at_valence_top": 0.71, "quasiparticle_weight_at_conduction_bottom": 0.71}, "ground_state": {"method": "r²SCAN+U", "program": "our DFT code", "energy_above_hull_meV_per_atom": 15, "band_gap_eV": 2.41, "magnetic_order": "ferromagnetic", "kind_of_order_is_decided_in_this_method": false}, "notes_on_the_results": {"notes": ["The d orbitals of Cr and Mn are filled as in the ground state, but neither r²SCAN nor G₀W₀ has a U.", "Both edges belong to the majority spin.", "Other k-points, in another valley or along a flat band, lie so near an edge in energy that whether the gap is direct is too close to tell.", "The valence top of the majority spin lies 3.78 eV above the other spin's, and the conduction bottom of the majority spin lies 1.58 eV below the other spin's. The two bottoms lie 1.26 eV apart in r²SCAN+U and 1.13 eV apart in r²SCAN.", "By their charge within the atoms' spheres, at the nearest k-points that were calculated, the states at the top are 64% Mn d, 19% Cr d and 12% F p, and those at the bottom 78% Cr d. Those at the other spin's bottom are 82% Cr d. In these runs r²SCAN's own gap is 1.74 eV, and these two states lie 1.82 eV apart in it. The electrons' permittivity ε∞, in the RPA on r²SCAN's orbitals, is 2.7 on the finest mesh. The quasiparticles' weights Z are 0.71 at the top and 0.71 at the bottom.", "Convergence: meshes of 4 and 8 k-points, with the screening and the empty bands cut off at 100 eV, put the two edge states 5.14 eV apart. Extrapolating the mesh changes that by −0.03 eV, and extrapolating the basis by −0.63 eV. These steps are numerical, and only their sum is G₀W₀'s gap. The basis's effect was found on a coarse mesh, with cutoffs of up to 320 eV, and carried to these states by a fit on their orbitals. The gap's numerical error is about ±0.22 eV, mostly from the basis. The error of the conduction bottoms' distance is about ±0.18 eV.", "With spin–orbit coupling and the spins along c, the gap is 4.49 eV and the two spins' conduction bottoms lie 1.56 eV apart. The shifts are those of like states in self-consistent r²SCAN+U, at the edges' k-points and others near them in energy. That run has a U of 4 eV, starts from the collinear filling of the d orbitals, and tries no other.", "The remaining notes are on the crystal's structure and ground state.", "The magnetic order is undecided, since the lowest states are too close to rank with confidence.", "The gap depends on the order: in r²SCAN+U and on the same k-points, another state, with opposed spins and no net moment, has a gap that is 0.49 eV wider."]}, "run_times": {"this_property": ["VASP, G₀W₀@r²SCAN quasiparticle energies with ground states in r²SCAN+U and r²SCAN, 3 runs (14 atoms, 480 bands, 100 eV screening cutoff, spin-polarised): from 3.1 min (2 k-points) to 7.3 min (2×2×2 k-mesh) on 16 vCPUs (AMD EPYC), summing to 16 min.", "VASP, G₀W₀@r²SCAN quasiparticle energies with ground states in r²SCAN+U and r²SCAN, 2 runs (14 atoms, 2 k-points, spin-polarised): 16 min (1,792 bands, 260 eV screening cutoff) and 27 min (2,432 bands, 320 eV screening cutoff) on 32 vCPUs (AMD EPYC).", "VASP, r²SCAN+U band energies with and without spin–orbit coupling, including ground states in r²SCAN+U and r²SCAN (14 atoms, 2 k-points, spin-polarised): 13 min on 16 vCPUs (Intel Xeon).", "Together these used 31 vCPU-hours."]}}